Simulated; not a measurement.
{"formula": "AgAu3", "space_group": "Cmmm", "property": "relaxed structure and formation energy", "method": {"name": "r²SCAN", "program": "dft", "known_error": "On alloys and other crystals with few anions or none in our tests, it missed measured formation enthalpies by 0.05 eV per atom and volumes by 1.5% on average. Its competing phases and elements may have used any of our builds. Put on one zero, their energies agreed within 0.13 meV per atom in nine of ten, but about one magnetic run in fifty ended in another state."}, "notes": ["A learned potential took the relaxation's first steps, and DFT finished it. No distortion of lower symmetry was looked for, except any that an order of spins or orbitals brings, so the crystal may be unstable against one.", "The values with spin–orbit coupling rest on a further run, with no atom moved. All the others leave it out.", "The hull is built from a list of measured and predicted phases of these elements, in the same method. Most of those were relaxed by a learned potential and then loosely by DFT, which in a few left the potential's cell as it was.", "In our tests the cohesive energies of 22 transition metals missed by 0.4 eV per atom on average, and a compound carries its elements' errors in proportion.", "The states at the Fermi level are averaged over about 0.1 eV.", "A label such as Au1 counts that element's sites, in the structure's order.", "The formation energy is relative to fcc Ag and fcc Au."], "values": {"formation_energy_eV_per_atom": -0.047, "energy_above_hull_meV_per_atom": 13, "cohesive_energy_eV_per_atom": 3.33, "band_gap_eV": 0.0, "states_at_fermi_level_per_eV_per_atom": 0.27, "unenhanced_sommerfeld_coefficient_mJ_per_K2_per_mol_of_atoms": 0.63, "density_g_per_cm3": 16.63, "volume_Å3_per_atom": 17.44, "magnetic_order": "none", "formation_energy_with_spin_orbit_eV_per_atom": -0.045, "band_gap_with_spin_orbit_eV": 0.0, "states_at_fermi_level_with_spin_orbit_per_eV_per_atom": 0.28, "dimensions_of_bonding": 3, "is_polar": false, "nearest_neighbours_Å": {"Ag–Ag": 2.9, "Au–Au": 2.9}, "neighbours": {"Ag": "2 Ag at 2.90 Å and 10 Au at 2.91 Å [cuboctahedron]", "Au1": "10 Au (2 at 2.90 and 8 at 2.91 Å) and 2 Ag at 2.91 Å [cuboctahedron]", "Au2": "8 Au (2 at 2.90 and 6 at 2.91 Å) and 4 Ag at 2.91 Å [cuboctahedron]"}, "lowest_mixture_of_other_formulas": [{"formula": "Ag3Au8", "space_group": "C2/m", "share_of_atoms": 0.688, "formation_energy_eV_per_atom": -0.058, "structure_is_from": "Alexandria"}, {"formula": "AgAu4", "space_group": "I4/m", "share_of_atoms": 0.312, "formation_energy_eV_per_atom": -0.044, "structure_is_from": "Alexandria"}], "energy_above_that_mixture_meV_per_atom": 7}, "structure": {"cell": {"a": 5.817, "b": 8.263, "c": 2.903}, "sites": [["Ag", "2a", 0, 0, 0], ["Au", "2b", 0.5, 0, 0], ["Au", "4f", 0.25, 0.25, 0.5]], "relaxed_in": "r²SCAN", "before_relaxation": {"source": "a calculated one from the Alexandria database", "space_group": "Cmmm", "cell": {"a": 6.041, "b": 8.141, "c": 2.929}, "sites": [["Ag", "2a", 0, 0, 0], ["Au", "2b", 0.5, 0, 0], ["Au", "4f", 0.25, 0.25, 0.5]]}}, "notes_on_the_results": {"notes": ["The crystal lies 13 meV per atom above another structure of this formula, one from the Materials Project in space group Pm-3m. That structure has a formation energy of −0.060 eV per atom and 17.5 Å³ per atom, and is listed with 4 atoms in its primitive cell. On its own mesh of k-points, that structure's gap is zero in r²SCAN.", "No lower state came from starting with parallel spins."]}, "run_times": {"relaxation_and_ground_state": ["The learned potential PET-MAD, first guess at the structure, which DFT may not use (4 atoms): 11 s on 4 vCPUs (Intel Xeon).", "r²SCAN single point, 4 runs (4 atoms): from 9 s (120 k-points, spin-polarised) to 14 s (432 k-points, spin-polarised, light settings) on 4 vCPUs, summing to 42 s.", "r²SCAN relaxation (4 atoms, 540 k-points, 5 steps): 15 s on 4 vCPUs (Intel Xeon).", "r²SCAN relaxation (4 atoms, 2,880 k-points, 6 steps): 16 s on 16 vCPUs (AMD EPYC).", "r²SCAN single point with band energies (4 atoms, 600 k-points, bands at 481 k-points): 48 s on 4 vCPUs (Intel Xeon).", "r²SCAN single point with density of states (4 atoms, 2,000 k-points): 19 s on 4 vCPUs (AMD EPYC).", "r²SCAN+SOC single point with density of states (4 atoms, 2,000 k-points): 31 s on 16 vCPUs (AMD EPYC).", "Together these used 22 vCPU-minutes."]}}